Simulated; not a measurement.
{"formula": "CaNi2Zn3", "space_group": "P6/mmm", "property": "plasma frequency and Fermi velocity", "method": {"name": "r²SCAN", "program": "The DFT code and BoltzTraP2 26.3.1", "known_error": "In our tests on 28 metals, its plasma frequencies missed the measured ones by 13% in the median and were mostly too high, most of all in the magnets Fe and FeSn, at 1.7 and 2.6 times the measured."}, "notes": ["BoltzTraP2 interpolated the bands from 7774 irreducible k-points. The sums over the Fermi surface are at 300 K, without spin–orbit coupling. The plasma frequency is Drude's, unscreened. All electrons are taken to have one mean free path λ, which isn't calculated. Correlations that make electrons heavier are left out."], "structure": {"cell": {"a": 8.886, "c": 4.047}, "sites": [["Ca", "1a", 0, 0, 0], ["Ca", "2d", "1/3", "2/3", 0.5], ["Ni", "6l", 0.1817, 0.3634, 0], ["Zn", "3f", 0.5, 0, 0], ["Zn", "6k", 0.2912, 0, 0.5]], "relaxed_in": "r²SCAN", "starting_structure": "a calculated one from the Materials Project"}, "values": {"plasma_frequency_eV": 4.55, "rms_fermi_velocity_1e5_m_per_s": 4.76, "resistivity_times_mean_free_path_1e-16_ohm_m2": 12.5, "lowest_plasma_frequency_eV": 3.59, "highest_plasma_frequency_eV": 6.03, "resistivity_times_mean_free_path_along_best_axis_1e-16_ohm_m2": 8.24, "resistivity_times_mean_free_path_along_worst_axis_1e-16_ohm_m2": 16.9}, "ground_state": {"method": "r²SCAN", "program": "dft", "energy_above_hull_meV_per_atom": 0, "magnetic_order": "none"}, "notes_on_the_results": {"notes": ["The plasma frequency is 3.59 eV in the ab plane and 6.03 along c, with a root mean square of 4.55.", "The resistivity times λ is 16.9 × 10⁻¹⁶ Ω m² in the ab plane and 8.24 along c, with a harmonic mean of 12.5."]}, "run_times": {"this_property": ["r²SCAN single point with band energies, 25 runs (18 atoms, 250 k-points): from 8 s (bands at 42 k-points) to 59 s (bands at 864 k-points) on 16 vCPUs (AMD EPYC), summing to 17 min.", "BoltzTraP2, band interpolation and Boltzmann transport, 6 runs (18 atoms): from 5 s (10 bands, 42 irreducible k-points) to 97 s (10 bands, 2,970 irreducible k-points) on 4 vCPUs (AMD EPYC), summing to 2.3 min.", "BoltzTraP2, band interpolation and Boltzmann transport (18 atoms, 10 bands, 7,774 irreducible k-points): 7.8 min on 32 vCPUs (AMD EPYC).", "Together these used 8.8 vCPU-hours."]}}